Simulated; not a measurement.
{"formula": "La2Si2O7", "space_group": "C2/m", "property": "point defect", "of": {"defect": "interstitial Si"}, "method": {"name": "r²SCAN supercell at one k-point, searched from several starting structures in PBEsol, corrected for its size, and set against HSE06's band edges", "program": "VASP 6.6.1, with our DFT code for the band edges and the permittivity, and pydefect 0.10.1 for the correction"}, "notes": ["Charges from +4 to −4 were calculated, in a supercell of 66 atoms whose images lie 9.5 Å apart. There, at one mean-value k-point, away from Γ, VASP relaxed 30 defect structures with PBEsol, and then, with r²SCAN, the best at each charge that the defect held. A relaxation stops, often at its first step in the second functional, once it is predicted to gain under 4 meV more in the first or 8 meV in the second, and that gain is counted. One that runs out of steps may have up to 50 meV left. The size correction (after Kumagai and Oba) uses a static permittivity of 9.8 to 11.5 by axis.", "Each charge's spin was chosen at a k-point that splits degenerate levels, and in PBEsol unless another came close there, so a higher one may be the true one. Only its likeliest places were calculated, so a lower one may have been missed. Only the nearest neighbours are listed, so longer bonds may be left out.", "The remaining notes are on the crystal's structure and ground state.", "The gap in r²SCAN is typically 20 to 30% too narrow, by our tests."], "caution": "Some of these results are doubtful; see the notes after them.", "values": {"stable_charges": null, "transition_levels": null, "formation_energy_with_fermi_level_at_valence_band_top_eV": null, "formation_energy_with_fermi_level_in_mid_gap_eV": null}, "structure": {"cell": {"a": 7.269, "b": 9.497, "c": 4.771, "beta": 100.81}, "sites": [["La", "4g", 0, 0.3029, 0], ["Si", "4i", 0.2116, 0, 0.4194], ["O", "2c", 0, 0, 0.5], ["O", "4i", 0.3647, 0, 0.7146], ["O", "8j", 0.2344, 0.1415, 0.2347]], "relaxed_in": "r²SCAN", "starting_structure": "a calculated one from the Alexandria database"}, "ground_state": {"method": "r²SCAN", "program": "our DFT code", "energy_above_hull_meV_per_atom": 62, "magnetic_order": "none"}, "notes_on_the_results": {"notes": ["The band edges are HSE06's, by our DFT code, 6.2 eV apart. Aligned by the mean electrostatic potential, HSE06's valence-band top lies 0.76 eV below r²SCAN's, and its conduction-band bottom 0.37 eV above r²SCAN's, whose gap is 5.09 eV with the supercell's settings. Unless it is said below, a deep level stays put while those edges move, so its depth changes by that edge's shift.", "The defect's levels aren't settled, since at a charge of +4 the whole cell rearranged. Started from the same rearrangement, the perfect supercell gains nothing that matters in PBEsol, so the rearrangement is the defect's own, and reaches too far for this cell.", "The study goes on without counting those runs of the defect, so none of the numbers below is settled. That leaves no calculated state at a charge of +4, though one there may be stable. It may lie far lower, so any formation energy below may be far too high, and any charge beyond those that were calculated is a guess. As the Fermi level rises through the gap, the defect's charge goes from +3 to +2, then +1, then 0, then −2, then −4. (+3/+2) lies 2.00 eV above the valence-band top and 4.22 eV below the conduction-band bottom. (+2/+1) lies 4.05 eV above the valence-band top and 2.17 eV below the conduction-band bottom. (+1/0) lies 4.05 eV above the valence-band top and 2.17 eV below the conduction-band bottom. (0/−2) lies 4.62 eV above the valence-band top and 1.60 eV below the conduction-band bottom. It takes more than one electron at once, but there the charge −1 lies 0.02 eV higher, so near that a negative U isn't shown. (−2/−4) lies 6.04 eV above the valence-band top and 0.18 eV below the conduction-band bottom. It takes more than one electron at once (negative U), and there the charge −3 lies 0.42 eV higher.", "At a charge of +2, it has 3 O at 1.66 to 1.84 Å, and one Si atom has moved 1.4 Å away from it. At a charge of +1, with one unpaired electron and 60% of the atoms' spin on one Si and one La, it has 2 O at 1.70 to 1.78 Å, and one Si atom has moved 1.4 Å away from it. At a charge of +3, with one unpaired electron and 74% of the atoms' spin on one Si and two O, it has 4 O at 1.68 to 1.81 Å, and one Si atom has moved 1.3 Å away from it. At a charge of 0, it has 2 O at 1.76 to 1.81 Å, and 2 O atoms have moved 0.9 to 1.1 Å off their sites. At a charge of −2, it has 1 O at 1.70 Å, and one O atom has moved 2.1 Å off its site.", "Formation energy, not settled: 1.77 eV with the Fermi level in mid-gap (−6.46 eV at the valence-band top and 0.08 eV at the conduction-band bottom), under the conditions of growth that favour the defect most, with a chemical potential, counted from the element at 0 K, of 0.00 eV for Si, in equilibrium with elemental Si. Under the conditions that favour it least, it costs 6.86 eV more. Where the energy is below zero, the defect would form until it had moved the Fermi level. These energies put the crystal 16 meV per atom above its competing phases of other formulas, which is within the functional's error, so it is taken as level with them, which narrows the chemical potentials' range or fixes them.", "At a charge of +1 the defect can capture a hole from the valence-band top, which frees 4.05 eV. Its luminescence isn't settled, since its levels aren't, so these numbers are only for information. The atoms then move, by 6.4 amu^½ Å in mass-weighted distance, and give 1.56 eV to phonons, so the emission peaks at 2.49 eV. Of that relaxation, 0.46 eV is the correction for the cell's size, mostly for the ions' polarisation beyond it. The motion and its forces are only those within the cell. By the forces that set off that motion, the phonons' mean energy is 51 meV, and so the Huang–Rhys factor is 31. That makes the band 0.66 eV wide at half its height in the cold, and 0.76 eV at 300 K. The two states' parabolas cross 0.99 eV up, which is the classical barrier to capture without light. Any error in HSE06's gap passes into these energies.", "At a charge of +4 at least one starting structure didn't settle, or rearranged the whole cell, and is left out. Much of the conduction-band bottom lies on La, whose 4f levels r²SCAN misplaces, so the defect's levels are less sure than usual. That near the conduction-band bottom, and at so high a charge, (−2/−4) may not lie in the gap at all, given the error of the correction for the cell's size.", "These further numbers aren't settled. A state at a charge of +4 isn't counted, since the whole cell rearranged. If it is counted, then by r²SCAN's own states, at +4, +3, +2, +1, 0, −1, −2, −3 and −4, (+4/+2) lies 3.04 eV above the valence-band top.", "The remaining notes are on the crystal's structure and ground state.", "The crystal lies 62 meV per atom above another structure of this formula, in space group P4_1."], "on_the_method": {"known_error": "This sort of defect wasn't checked systematically, but donors' levels deeper than 0.1 eV were 0.4 eV from measured ones on average, and anion vacancies' 0.6 eV; formation energies were 0.5 eV off for Schottky and Frenkel pairs, nearly all in halides, and a like calculation of neutral oxygen vacancies was 0.8 eV off."}}, "run_times": {"this_property": ["Our DFT code, r²SCAN single point (11 atoms, 75 k-points): 8 s on 4 vCPUs (AMD EPYC).", "Our DFT code, HSE06 single point with band energies (11 atoms, 36 k-points, bands at 3 k-points): 42 s on 16 vCPUs (AMD EPYC).", "Our DFT code, r²SCAN single point with band energies (11 atoms, 135 k-points, bands at 4 k-points): 10 s on 4 vCPUs (AMD EPYC).", "Our DFT code, r²SCAN DFPT Γ-point phonons, permittivity and Born charges with their ground state (11 atoms, 75 k-points, further k-points of its own for the field's response): 17 s on 16 vCPUs (AMD EPYC).", "pydefect, finite-size charge corrections, 36 runs: 2 to 3 s each on 4 vCPUs, summing to 78 s.", "Its runs, timed or not, include those on the perfect crystal, and any on an element, but not those behind its hull of competing phases."]}}